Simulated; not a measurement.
{"formula": "C4H15N5O5S", "space_group": "P-1", "property": "effective masses", "method": {"name": "r²SCAN+rVV10 without spin–orbit coupling or phonons, as the bare bands' conductivity masses, averaged over each edge's carriers at 300 K", "program": "The DFT code and BoltzTraP2 26.3.1"}, "notes": ["A carrier's mass is the harmonic mean over directions.", "The distance to the next band is the least at one k-point, among the states within 0.1 eV of the edge.", "A density-of-states mass gives the effective density of states at 300 K, and can lie under the conductivity mass where a band isn't parabolic.", "Values are capped at 50 mₑ. A heavier mass is only rough, and the interpolation's noise can make it far too light.", "Coordinates of k are in the reciprocal axes of the conventional cell.", "The remaining notes are on the crystal's structure and ground state.", "In a crystal of molecules, the gap in r²SCAN+rVV10 was typically 35 to 45% narrower than by G₀W₀ in our tests."], "caution": "Some of these results are doubtful; see the notes after them.", "values": {"electron_mass_mₑ": 9.7, "electron_masses_by_direction_mₑ": {"at 17° from b": 4.6, "at 19° from the normal to the ab plane": 13, "normal to the bc plane": "over 50"}, "electron_density_of_states_mass_mₑ": 10, "effective_density_of_conduction_states_at_300_K_per_cm3": 8e+20, "conduction_bottom_at": "zone-boundary point k = (0.5, 0, −0.5)", "distance_to_the_next_conduction_band_eV": 0.0, "hole_mass_mₑ": 17, "hole_masses_by_direction_mₑ": {"at 20° from b": 11, "at 22° from the normal to the bc plane": 15, "at 19° from c": 44}, "hole_density_of_states_mass_mₑ": 11, "effective_density_of_valence_states_at_300_K_per_cm3": 9.5e+20, "valence_top_at": "zone-boundary point k = (0.5, 0, 0)", "distance_to_the_next_valence_band_eV": 0.0}, "structure": {"cell": {"a": 7.001, "b": 8.855, "c": 9.027, "alpha": 102.04, "beta": 93.88, "gamma": 112.05}, "sites": [["C", "2i", 0.0335, 0.2627, 0.2845], ["C", "2i", 0.1001, 0.5445, 0.7906], ["C", "2i", 0.1543, 0.042, 0.3086], ["C", "2i", 0.2129, 0.8337, 0.9538], ["H", "2i", 0.0557, 0.1577, 0.632], ["H", "2i", 0.0252, 0.5341, 0.1584], ["H", "2i", 0.0797, 0.4846, 0.669], ["H", "2i", 0.1533, 0.9819, 0.7251], ["H", "2i", 0.1908, 0.9501, 0.9629], ["H", "2i", 0.2268, 0.5107, 0.3871], ["H", "2i", 0.2002, 0.8485, 0.3737], ["H", "2i", 0.1562, 0.7798, 0.0486], ["H", "2i", 0.2506, 0.5585, 0.8463], ["H", "2i", 0.257, 0.3573, 0.4723], ["H", "2i", 0.3785, 0.8588, 0.9609], ["H", "2i", 0.3698, 0.2064, 0.2175], ["H", "2i", 0.4185, 0.3078, 0.9859], ["H", "2i", 0.3562, 0.4206, 0.1077], ["H", "2i", 0.4538, 0.0747, 0.3055], ["O", "2i", 0.3202, 0.2882, 0.634], ["O", "2i", 0.3356, 0.3025, 0.0693], ["O", "2i", 0.3501, 0.733, 0.4051], ["O", "2i", 0.4038, 0.0724, 0.7142], ["O", "2i", 0.409, 0.6355, 0.1486], ["N", "2i", 0.002, 0.0981, 0.2779], ["N", "2i", 0.0983, 0.7116, 0.8097], ["N", "2i", 0.0974, 0.9036, 0.3574], ["N", "2i", 0.1802, 0.3865, 0.3891], ["N", "2i", 0.3456, 0.1223, 0.2848], ["S", "2i", 0.4908, 0.2482, 0.6978]], "relaxed_in": "r²SCAN+rVV10", "starting_structure": "a measured one from the Crystallography Open Database"}, "ground_state": {"method": "r²SCAN+rVV10", "program": "dft", "energy_above_hull_meV_per_atom": 95, "magnetic_order": "none"}, "notes_on_the_results": {"notes": ["Electrons, whose edge lies at the zone-boundary point k = (0.5, 0, −0.5): 4.56 mₑ at 17° from b, 13.0 at 19° from the normal to the ab plane and 80 normal to the bc plane, with a harmonic mean of 9.72. Their density-of-states mass, with all bands and valleys, is 10.1 mₑ. At the edge's own wavevector, the next band lies 0.13 eV higher. Among the states within 0.1 eV of the edge, that vertical distance falls to zero.", "HSE06 puts the valence top at zone-boundary point k = (0.5, −0.5, 0), so the holes' masses may differ from these.", "The remaining notes are on the crystal's structure and ground state.", "Its volume ends 7% smaller than in the measured structure from which it began. The calculation leaves out thermal and zero-point expansion."], "on_the_method": {"known_error": "We have no test on crystals of molecules or on bands as narrow as its electrons' and holes', whose masses depend strongly on the functional, and whose real carriers often hop as small polarons."}}, "run_times": {"this_property": ["r²SCAN+rVV10 single point with band energies, 5 runs (60 atoms, 24 k-points): from 10 s (bands at 1 k-point) to 42 s (bands at 320 k-points) on 16 vCPUs (AMD EPYC), summing to 2.3 min.", "BoltzTraP2, band interpolation and Boltzmann transport (60 atoms, 10 bands, 323 irreducible k-points): 6 s on 4 vCPUs (AMD EPYC).", "Together these used 38 vCPU-minutes."]}}